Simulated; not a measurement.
{"formula": "Ba3La2Cr2Ti3O15", "space_group": "Cmmm", "property": "band gap and magnetic moments under pressure", "method": {"name": "r²SCAN+U (U = 1 eV on Cr and 1.4 eV on Ti), from cells of slightly less and more volume with the shape and atoms relaxed, at 0 K", "program": "dft", "known_error": "In our tests of r²SCAN on nine mostly stiff crystals without moments, the gap's dE/d ln V was on average 1.0 eV from the measured one and its dE/dP 7 meV per GPa, though a soft crystal's error per GPa can be many times that, and those tests say nothing of a magnet's slopes."}, "notes": ["The remaining notes are on the crystal's structure and ground state.", "In our tests on oxides, the gap in r²SCAN with a U missed measured ones by 0.5 eV on average, and was about as often too wide as too narrow.", "r²SCAN+U can choose the wrong magnetic order, or give one to a crystal that really has none."], "values": {"gap_slope_with_pressure_meV_per_GPa": -12.8, "gap_slope_with_log_volume_eV": 2.38, "least_direct_gap_slope_with_log_volume_eV": 2.37, "log_moment_slope_with_log_volume": 0.2, "hydrostatic_bulk_modulus_GPa": 186}, "structure": {"cell": {"a": 5.611, "b": 27.81, "c": 3.951}, "sites": [["Ba", "2a", 0, 0, 0], ["Ba", "4i", 0, 0.3977, 0], ["La", "4i", 0, 0.2029, 0], ["Cr", "4j", 0, 0.2988, 0.5], ["Ti", "2c", 0.5, 0, 0.5], ["Ti", "4j", 0, 0.1025, 0.5], ["O", "2b", 0.5, 0, 0], ["O", "4f", 0.25, 0.25, 0.5], ["O", "4i", 0, 0.1042, 0], ["O", "4i", 0, 0.295, 0], ["O", "8q", 0.2366, 0.1533, 0.5], ["O", "8q", 0.2494, 0.4489, 0.5]], "relaxed_in": "r²SCAN+U (U = 1 eV on Cr and 1.4 eV on Ti)", "starting_structure": "a calculated one from the Materials Project"}, "ground_state": {"method": "r²SCAN+U", "program": "dft", "energy_above_hull_meV_per_atom": 13, "band_gap_eV": 1.8, "magnetic_order": "antiferromagnetic"}, "notes_on_the_results": {"notes": ["With 2% less and more volume (steps of 0.02 in ln V), and the shape and atoms relaxed, in the same magnetic order, the pressure changes by +3.88 and −3.55 GPa, which is a bulk modulus of 186 GPa. Each 1% of volume changes a by 0.34%, b by 0.32% and c by 0.34%.", "The r²SCAN+U gap changes by −47 meV when squeezed and by +49 meV when stretched, so dE/d ln V is 2.38 eV and dE/dP is −12.8 meV per GPa.", "The gap stays direct, so the least direct gap has nearly the same slope.", "The integral of the spin density's size, which is 0.24 μB per atom, changes by −0.41% when squeezed and by +0.40% when stretched, so d ln m/d ln V is 0.20."]}, "run_times": {"this_property": ["r²SCAN+U relaxation in a fixed cell, 6 runs (50 atoms, 60 k-points, spin-polarised): from 45 s (1 step) to 2.6 min (4 steps) on 16 vCPUs (Intel Xeon), summing to 9.7 min.", "r²SCAN+U single point with band energies, 3 runs (50 atoms, 60 k-points, bands at 23 k-points, spin-polarised): 55 to 73 s each on 16 vCPUs (Intel Xeon), summing to 3.1 min.", "Together these used 3.4 vCPU-hours."]}}